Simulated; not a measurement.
{"formula": "Mg2Ni3In2", "space_group": "R-3m", "property": "plasma frequency and Fermi velocity", "method": {"name": "r²SCAN", "program": "The DFT code and BoltzTraP2 26.3.1", "known_error": "In our tests on 28 metals, its plasma frequencies missed the measured ones by 13% in the median and were mostly too high, most of all in the magnets Fe and FeSn, at 1.7 and 2.6 times the measured."}, "notes": ["BoltzTraP2 interpolated the bands from 1248 irreducible k-points. The sums over the Fermi surface are at 300 K, without spin–orbit coupling. The plasma frequency is Drude's, unscreened. All electrons are taken to have one mean free path λ, which isn't calculated. Correlations that make electrons heavier are left out."], "caution": "The crystal's structure or ground state is in some doubt; see the notes after the results.", "structure": {"cell": {"a": 4.327, "c": 20.773}, "sites": [["Mg", "6c", 0, 0, 0.3769], ["Ni", "3a", 0, 0, 0], ["Ni", "6c", 0, 0, 0.2539], ["In", "6c", 0, 0, 0.126]], "relaxed_in": "r²SCAN", "starting_structure": "a calculated one from the Alexandria database"}, "values": {"plasma_frequency_eV": 4.8, "rms_fermi_velocity_1e5_m_per_s": 6.3, "resistivity_times_mean_free_path_1e-16_ohm_m2": 13.9, "lowest_plasma_frequency_eV": 4.12, "highest_plasma_frequency_eV": 5.11, "resistivity_times_mean_free_path_along_best_axis_1e-16_ohm_m2": 12.6, "resistivity_times_mean_free_path_along_worst_axis_1e-16_ohm_m2": 17.2}, "ground_state": {"method": "r²SCAN", "program": "dft", "energy_above_hull_meV_per_atom": 30, "magnetic_order": "none"}, "notes_on_the_results": {"notes": ["The plasma frequency is 5.11 eV in the ab plane and 4.12 along c, with a root mean square of 4.80. On their own k-mesh, these sums have 0.36 states per eV and atom at the Fermi level.", "The resistivity times λ is 12.6 × 10⁻¹⁶ Ω m² in the ab plane and 17.2 along c, with a harmonic mean of 13.9.", "The remaining notes are on the crystal's structure and ground state.", "Another structure of this formula, one built by analogy with a form of Mg₂Ni₃Sn₂, in space group R3m, lies 27 meV per atom below the crystal."]}, "run_times": {"this_property": ["r²SCAN single point with band energies, 2 runs (7 atoms, 500 k-points): 27 s (bands at 98 k-points) and 30 s (bands at 213 k-points) on 4 vCPUs (Intel Xeon).", "r²SCAN single point with band energies, 5 runs (7 atoms, 500 k-points): from 11 s (bands at 512 k-points) to 17 s (bands at 1,248 k-points) on 16 vCPUs (Intel Xeon), summing to 66 s.", "BoltzTraP2, band interpolation and Boltzmann transport, 4 runs (7 atoms, 5 bands): from 7 s (213 irreducible k-points) to 12 s (1,248 irreducible k-points) on 4 vCPUs (AMD EPYC), summing to 37 s.", "Together these used 24 vCPU-minutes."]}}